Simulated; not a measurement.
{"formula": "BeSe", "space_group": "F-43m", "property": "barrier to an ion's migration", "of": {"ion": "Se", "charge": -2, "mechanism": "vacancy", "path": "the easiest"}, "method": {"name": "HSE06 in a supercell, on paths from nudged elastic bands in the learned potential PET-MAD", "program": "The DFT code, with UPET 0.3.1 and ASE 3.30 for the paths", "known_error": "In our tests on 21 barriers of charged defects in insulators, nearly all of them vacancies, HSE06 missed the measured one by 0.16 eV on average and was too low in 17, where r²SCAN missed by 0.13 eV."}, "notes": ["The barrier is the least energy, above the lowest form of one isolated vacancy, at which the hops that were found join into an endless path. The energy to make the vacancy, its binding to other defects, and zero-point motion are left out.", "The potential's own values and the size corrections come from structures that the learned potential PET-MAD relaxed and DFT didn't. The potential was trained on r²SCAN, and has no notion of charge.", "Each energy has its own size correction, for the strain between the defect and its periodic copies, which the potential finds in a cell of 324 atoms. By a sum over point charges, the charge's interaction with its copies makes the barrier too high by about 0.9 eV divided by the static permittivity, which wasn't calculated.", "HSE06 samples the supercell's whole zone with one special k-point.", "Fixed settings of the search for hops, unless a run says otherwise: BFGS relaxes the defect's forms to 0.015 eV/Å or for 150 steps, whichever comes first. A band starts with 5 to 9 images between its ends, and has springs of 1 eV/Å² and the improved tangent. FIRE moves it to 0.3 eV/Å or for 25 steps, and then, with its top image climbing and looser limits for the others, to 0.04 eV/Å or for 80 steps. A band that passes a resting place is split there. A top image that hasn't settled is then moved on its own, by BFGS. A hop is given up if its ends relax to other places, if over 0.12 eV/Å is left on its top image, or if an atom jumps over 2.2 Å between images. In a larger cell BFGS relaxes each form and saddle to 0.01 eV/Å or for 110 steps, with a saddle kept from moving along its band. Any band still running 120 minutes into the search is stopped, and so is any relaxation at 180 minutes.", "Fixed settings of DFT's correction of a hop: it takes up to 10 quasi-Newton steps, which start from the potential's force constants and move no atom over 0.2 Å. They end once the next is predicted to change the energy by under 0.02 eV, or 0.06 after the last that is allowed, and that change is added. A saddle whose first forces reach 0.15 eV/Å (rms) is also tested by a step off it, if any step is left. HSE06 takes its own such steps after the semilocal functional's, from that one's geometry and force constants wherever it has settled the cell.", "The remaining notes are on the crystal's structure and ground state.", "The gap in r²SCAN is typically 20 to 30% too narrow, by our tests."], "caution": "Some of these results are doubtful; see the notes after them.", "structure": {"cell": {"a": 5.162}, "sites": [["Be", "4a", 0, 0, 0], ["Se", "4c", 0.25, 0.25, 0.25]], "relaxed_in": "r²SCAN", "starting_structure": "a calculated one from the Materials Project"}, "values": {"barrier_eV": 2.36, "path_crosses_the_crystal": "in all three directions", "hops_calculated_in_DFT": [{"between": "two Se sites", "length_Å": 3.65, "direction": "along ⟨110⟩", "saddle_above_the_lowest_form_eV": 2.36}], "neighbours_of_the_moving_ion": {"at_the_limiting_saddle": "1 Be at 2.08 Å, 4 more Be at 2.48 to 3.05 Å and 3 Se at 3.11 to 3.56 Å", "nearest_other_atom_there": "Se at 3.70 Å", "nearest_Be_there_had_they_not_moved": "1.62 Å", "nearest_Be_when_it_is_on_its_lattice_site": "4 at 2.24 Å"}, "size_correction_in_the_barrier_eV": -0.11, "by_the_learned_potential_alone": {"barrier_eV": 2.15, "energies_along_the_limiting_hop_without_size_correction_eV": [0.0, 0.41, 1.25, 1.97, 2.26, 1.99, 1.3, 0.45, 0.0], "limiting_hop_bows_by_Å": 0.4}}, "ground_state": {"method": "r²SCAN", "program": "dft", "energy_above_hull_meV_per_atom": 0, "magnetic_order": "none"}, "notes_on_the_results": {"notes": ["The supercell has 54 atoms and repeats every 11.0 Å, with the crystal's lattice held. The vacancy is made by removing Se²⁻, against a uniform background charge, so no polaron goes with it. The lattice is r²SCAN's, and HSE06's own could give another barrier. The potential has no notion of charge, so its own energies may be those of another charge.", "For the vacancy, DFT's energy is that of a structure which the potential relaxed and DFT didn't, since DFT's forces on it were already small.", "For comparison, r²SCAN by the DFT code puts the limiting saddle 2.30 eV above the same form of the vacancy, with the same correction for the cell's size, where HSE06 has 2.36. The semilocal functional's forces were already small for the vacancy, which it left as the potential had relaxed it.", "On the vacancy as the potential had relaxed it, HSE06 found forces of 0.08 eV/Å (rms), so small that the gain from relaxing was only estimated. On the saddle as r²SCAN had relaxed it, HSE06 found forces of 0.03 eV/Å (rms), so small that the gain from relaxing was only estimated.", "In the supercell the potential has 2.26 eV for the saddle that limits its own easiest path, and on the same structures, with no atom moved, a second potential, PET-OMat, has 2.13 eV.", "The search follows a limited number of forms and hops, and can miss a lower path. Of 2 candidate hops, 1 was followed to a saddle."]}, "run_times": {"this_property": ["HSE06 single point, 3 runs: from 4 s (2 atoms, 5×5×5 k-mesh) to 33 s (53 atoms, 1 k-point, charged cell) on 16 vCPUs (AMD EPYC), summing to 64 s.", "r²SCAN single point, 4 runs: from 2 s (2 atoms, 5×5×5 k-mesh) to 29 s (53 atoms, 1 k-point, charged cell) on 4 vCPUs, summing to 49 s.", "The learned potential PET-MAD, relaxations and nudged elastic bands for a vacancy's hops (53 atoms, at least 1 path, minima and saddles relaxed again with 323 atoms): 3.5 min on 16 vCPUs (AMD EPYC).", "The learned potential PET-MAD, finite-difference Hessian to precondition DFT's steps, 2 runs (53 atoms): 34 to 37 s each on 4 vCPUs (Intel Xeon).", "Together these used 81 vCPU-minutes."]}}